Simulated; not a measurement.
{"formula": "MgSiP2", "space_group": "Pna2_1", "property": "point defect", "of": {"defect": "Tb on Mg's site"}, "method": {"name": "HSE06 supercell at one k-point, with the atoms held where r²SCAN left them after a search in PBEsol, and corrected for its size, with the 4f electrons of Tb held in the core, as many as Tb³⁺ has", "program": "VASP 6.6.1, with our DFT code for the band gap and the permittivities, and pydefect 0.10.1 for the correction", "known_error": "This sort of defect wasn't checked systematically, but donors' levels deeper than 0.1 eV were 0.3 eV from measured ones on average, and anion vacancies' 0.5 eV; any level at which the 4f shell of Tb gains or loses an electron is missing, and so is any charge that needs one."}, "notes": ["Charges from +1 to −3 were calculated, in a supercell of 64 atoms whose images lie 12.2 Å apart. There, at one mean-value k-point, away from Γ, VASP relaxed 21 defect structures with PBEsol, and then, with r²SCAN, the best at each charge that the defect held. A relaxation stops, often at its first step in the second functional, once it is predicted to gain under 4 meV more in the first or 8 meV in the second, and that gain is counted. One that runs out of steps may have up to 50 meV left. The size correction (after Kumagai and Oba) uses a static permittivity of 9.7 to 10.4 by axis.", "Only the nearest neighbours are listed, so longer bonds may be left out.", "The remaining notes are on the crystal's structure and ground state.", "The gap in r²SCAN is typically 20 to 30% too narrow, by our tests."], "caution": "Some of these results are doubtful; see the notes after them.", "values": {"host_band_gap_eV": 2.54, "stable_charges": [1, 0, -1], "transition_levels": [{"charges": "+1/0", "above_valence_band_eV": 2.05, "below_conduction_band_eV": 0.49}, {"charges": "0/-1", "above_valence_band_eV": 2.52, "below_conduction_band_eV": 0.03}]}, "structure": {"cell": {"a": 6.574, "b": 8.04, "c": 6.349}, "sites": [["Mg", "4a", 0.0881, 0.1205, 0], ["Si", "4a", 0.0694, 0.626, 0.0038], ["P", "4a", 0.0524, 0.6072, 0.3593], ["P", "4a", 0.1029, 0.1458, 0.3997]], "relaxed_in": "r²SCAN", "starting_structure": "a calculated one from the Alexandria database"}, "ground_state": {"method": "r²SCAN", "program": "our DFT code", "energy_above_hull_meV_per_atom": 0, "magnetic_order": "none"}, "notes_on_the_results": {"notes": ["VASP then ran HSE06 on four of the defect's structures and on the perfect cell, with the atoms held. Those are the states that were stable in r²SCAN or might become so, and the hybrid hasn't tested any other charge. The valence-band top is the perfect cell's highest level, moved by r²SCAN's step from its k-point to the true top, and the gap of 2.5 eV is HSE06's by our DFT code.", "As the Fermi level rises through the gap, the defect's charge goes from +1 to 0, then −1. (+1/0) lies 2.05 eV above the valence-band top and 0.49 eV below the conduction-band bottom. (0/−1) lies 2.52 eV above the valence-band top and 0.03 eV below the conduction-band bottom.", "Counting from the valence-band top, the study from r²SCAN's energies, in the same gap, has (+1/0) at 2.16 eV; (0/−1) at 2.47 eV.", "At a charge of +1, it has 5 P at 2.70 to 3.09 Å, where Mg had 4 P at 2.53 to 2.56 Å, and lies 0.5 Å off the site. At a charge of 0, with one unpaired electron and 52% of the atoms' spin on one Tb, it has 5 P at 2.68 to 3.10 Å, where Mg had 4 P at 2.53 to 2.56 Å, and lies 0.5 Å off the site. At a charge of −1, it has 5 P at 2.66 to 3.12 Å and 1 Si at 2.94 Å, where Mg had 4 P at 2.53 to 2.56 Å, and lies 0.8 Å off the site, and one P atom has moved 0.8 Å away from the defect's site.", "The 4f electrons of Tb are held in the core, so any band edge, level or trapping that they would bring is left out. At a charge of −1 the extra electrons spread widely from each of the search's usual starting structures that settled in PBEsol, whose conduction band lies too low. So four distorted starting structures were relaxed again at a k-point where that band lies 0.34 eV higher. The lowest structure that kept those electrons localised was relaxed in r²SCAN at the usual k-point, and kept them there too.", "In r²SCAN another spin lay about as low at a charge of −1. The hybrid wasn't run with that spin, so such a charge may be more stable than it seems here.", "The level (0/−1) lies so near the conduction-band bottom that the charge −1 may not be stable. HSE06 often makes so wide a gap too narrow, by a few tenths of an eV or, in the widest, by over 2 eV, so levels may lie further from one edge or both than is given, and one just inside the true gap may be missed.", "Another form of this crystal is 2 meV per atom lower, so this one may be unstable to a distortion that this supercell can't hold."]}, "run_times": {"this_property": ["Our DFT code, r²SCAN single point (16 atoms, 36 k-points): 12 s on 4 vCPUs (AMD EPYC).", "Our DFT code, HSE06 single point with band energies (16 atoms, 36 k-points, bands at 6 k-points): 2.0 min on 16 vCPUs (AMD EPYC).", "Our DFT code, r²SCAN single point with band energies (16 atoms, 64 k-points, bands at 4 k-points): 15 s on 4 vCPUs (AMD EPYC).", "Our DFT code, r²SCAN DFPT Γ-point phonons, permittivity and Born charges with their ground state (16 atoms, 48 k-points, 180-point k-mesh for the density and further k-points of its own for the field's response): 90 s on 16 vCPUs (AMD EPYC).", "pydefect, finite-size charge corrections, 28 runs: 2 to 3 s each on 4 vCPUs, summing to 58 s.", "Its runs, timed or not, include those on the perfect crystal, and the semilocal search for the defect's structures."]}}